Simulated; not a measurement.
{"formula": "Sr2Pd3CuSn4", "space_group": "P-4m2", "property": "relaxed structure and formation energy", "method": {"name": "r²SCAN", "program": "dft", "known_error": "On alloys and other crystals with few anions or none in our tests, it missed measured formation enthalpies by 0.05 eV per atom and volumes by 1.5% on average."}, "notes": ["A learned potential took the relaxation's first steps, and DFT finished it. No distortion of lower symmetry was looked for, except any that an order of spins or orbitals brings, so the crystal may be unstable against one.", "The values with spin–orbit coupling rest on a further run, with no atom moved. All the others leave it out.", "The hull is built from a list of measured and predicted phases of these elements, in the same method. Most of those were relaxed by a learned potential and then loosely by DFT, which in a few left the potential's cell as it was.", "In our tests the cohesive energies of 22 transition metals missed by 0.4 eV per atom on average, and a compound carries its elements' errors in proportion.", "The states at the Fermi level are averaged over about 0.1 eV.", "A label such as Pd1 counts that element's sites, in the structure's order.", "Our list of phases has no other structure of this formula, so none was compared.", "r²SCAN puts grey tin, the reference for Sn, about 0.1 eV per atom too far below white tin, the metal (against the real difference in Mehl et al., arXiv:2010.07168). So a metal's formation energy can be about 0.1 eV too high for each Sn atom, as our fit to measured intermetallics also finds, with a wide scatter. That changes its energy above the hull only where elemental Sn is a competing phase."], "structure": {"cell": {"a": 4.607, "c": 10.844}, "sites": [["Sr", "2g", 0, 0.5, 0.2432], ["Pd", "1a", 0, 0, 0], ["Pd", "2g", 0, 0.5, 0.6323], ["Cu", "1b", 0.5, 0.5, 0], ["Sn", "1c", 0.5, 0.5, 0.5], ["Sn", "1d", 0, 0, 0.5], ["Sn", "2g", 0, 0.5, 0.8796]], "relaxed_in": "r²SCAN", "before_relaxation": {"source": "a calculated one from the Alexandria database", "space_group": "P-4m2", "cell": {"a": 4.619, "c": 11.087}, "sites": [["Sr", "2g", 0, 0.5, 0.2433], ["Pd", "1a", 0, 0, 0], ["Pd", "2g", 0, 0.5, 0.6339], ["Cu", "1b", 0.5, 0.5, 0], ["Sn", "1c", 0.5, 0.5, 0.5], ["Sn", "1d", 0, 0, 0.5], ["Sn", "2g", 0, 0.5, 0.878]]}}, "values": {"formation_energy_eV_per_atom": -0.644, "energy_above_hull_meV_per_atom": 16, "cohesive_energy_eV_per_atom": 3.93, "band_gap_eV": 0.0, "states_at_fermi_level_per_eV_per_atom": 0.44, "unenhanced_sommerfeld_coefficient_mJ_per_K2_per_mol_of_atoms": 1.04, "density_g_per_cm3": 7.45, "volume_Å3_per_atom": 23.02, "magnetic_order": "none", "formation_energy_with_spin_orbit_eV_per_atom": -0.64, "band_gap_with_spin_orbit_eV": 0.0, "states_at_fermi_level_with_spin_orbit_per_eV_per_atom": 0.44, "dimensions_of_bonding": 3, "is_polar": false, "nearest_neighbours_Å": {"Cu–Sn": 2.65, "Pd–Sn": 2.65, "Sr–Pd": 3.5}, "neighbours": {"Sr": "6 Pd (2 at 3.50 and 4 at 3.53 Å), 2 Cu at 3.50 Å and 8 Sn (4 at 3.52 and 4 at 3.61 Å) [1 more Sn at 3.94 Å]", "Pd1": "4 Sn at 2.65 Å, 4 Cu at 3.26 Å and 4 Sr at 3.50 Å", "Pd2": "5 Sn (1 at 2.68 and 4 at 2.71 Å) and 4 Sr at 3.53 Å", "Cu": "4 Sn at 2.65 Å, 4 Pd at 3.26 Å and 4 Sr at 3.50 Å", "Sn1 and Sn2": "4 Pd at 2.71 Å, 4 Sn at 3.26 Å and 4 Sr at 3.61 Å [distorted cuboctahedron]", "Sn3": "3 Pd (2 at 2.65 and 1 at 2.68 Å), 2 Cu at 2.65 Å and 4 Sr at 3.52 Å [1 more Sr at 3.94 Å]"}, "lowest_mixture_of_other_formulas": [{"formula": "SrPd2Sn2", "space_group": "P2_1/m", "share_of_atoms": 0.5, "formation_energy_eV_per_atom": -0.747, "structure_is_from": "OQMD"}, {"formula": "SrPdSn2", "space_group": "Cmcm", "share_of_atoms": 0.4, "formation_energy_eV_per_atom": -0.716, "structure_is_by_analogy": true}, {"formula": "Cu", "share_of_atoms": 0.1}], "energy_above_that_mixture_meV_per_atom": 16}, "notes_on_the_results": {"notes": ["The formation energy is relative to fcc Sr (ferromagnetic in r²SCAN, unlike the real metal; the moments lower it by about 8 meV per atom), fcc Pd (ferromagnetic in r²SCAN, unlike the real metal; the moments lower it by about 10 meV per atom), fcc Cu and grey Sn.", "No lower state came from starting with parallel or opposed spins."]}, "run_times": {"relaxation_and_ground_state": ["The learned potential PET-MAD, first guess at the structure, which DFT may not use (10 atoms): 11 s on 4 vCPUs (Intel Xeon).", "r²SCAN single point, 8 runs (10 atoms): from 23 s (144 k-points, light settings) to 3.2 min (144 k-points, spin-polarised, light settings) on 4 vCPUs, summing to 11 min.", "r²SCAN single point, 3 runs (20 atoms, 72 k-points, spin-polarised, light settings): 25 to 75 s each on 16 vCPUs (AMD EPYC), summing to 2.7 min.", "r²SCAN relaxation (10 atoms, 192 k-points, 5 steps): 44 s on 16 vCPUs (Intel Xeon).", "r²SCAN single point with band energies (10 atoms, 196 k-points, bands at 111 k-points): 16 s on 16 vCPUs (AMD EPYC).", "r²SCAN single point with density of states (10 atoms, 147 k-points, 1,176-point k-mesh for the density of states): 12 s on 16 vCPUs (AMD EPYC).", "r²SCAN+SOC single point with density of states (10 atoms, 147 k-points, 1,176-point k-mesh for the density of states): 3.1 min on 16 vCPUs (Intel Xeon).", "Together these used 2.6 vCPU-hours."]}}